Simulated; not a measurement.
{"series": "Te on As in InAs", "what_changes": "the dopant's concentration, and with it the shape of its ordered array", "about": "These values are gathered from the members' own records, and the series may have further members that aren't given here. A pair of members is compared in the methods that have both. The methods disagree on it if two put it in opposite orders, each by more than any stated margin, and it's otherwise too close to tell if one is within that margin. Signs are counted likewise. A percentage is null where the mean size is within the margin. Agreement between methods doesn't show that they're right.", "quantities": [{"quantity": "free electrons for each dopant, with holes negative", "methods_and_checks": ["Plane-wave PAW calculations in VASP 6.6.1 (our patched build) of ordered supercells with the undoped lattice, on r²SCAN's structures (with rVV10 in a layered host), with no spin–orbit coupling. Our own script unfolds their bands onto the host's."], "members": [{"member": "1.56% of the As sites (2.8×10²⁰ cm⁻³)", "r²SCAN": 1.0, "TASK": 1.0, "LAK": 1.0}, {"member": "3.12% of the As sites (5.6×10²⁰ cm⁻³)", "HSE06": 1.0, "r²SCAN": 1.0, "TASK": 1.0, "LAK": 1.0}, {"member": "3.7% of the As sites (6.6×10²⁰ cm⁻³)", "HSE06": 1.0, "r²SCAN": 1.0, "TASK": 1.0, "LAK": 1.0}, {"member": "6.25% of the As sites (1.1×10²¹ cm⁻³)", "HSE06": 1.0, "r²SCAN": 1.0, "TASK": 1.0, "LAK": 1.0}], "agreement": {"margin": 0.15, "all methods": {"on_each_member's_sign": {"agree": 4, "disagree": 0}, "on_each_pair's_order": {"agree": 0, "disagree": 0, "too_close_to_tell": 6}}, "TASK against r²SCAN": {"on_each_member's_sign": {"agree": 4, "disagree": 0}, "on_each_pair's_order": {"agree": 0, "disagree": 0, "too_close_to_tell": 6}, "mean_difference": 0.0, "mean_absolute_difference_as_percent_of_the_mean_size": 0.0, "mean_absolute_difference_in_changes_between_members_as_percent_of_their_mean_size": null}, "LAK against r²SCAN": {"on_each_member's_sign": {"agree": 4, "disagree": 0}, "on_each_pair's_order": {"agree": 0, "disagree": 0, "too_close_to_tell": 6}, "mean_difference": 0.0, "mean_absolute_difference_as_percent_of_the_mean_size": 0.0, "mean_absolute_difference_in_changes_between_members_as_percent_of_their_mean_size": null}, "HSE06 against r²SCAN": {"on_each_member's_sign": {"agree": 3, "disagree": 0}, "on_each_pair's_order": {"agree": 0, "disagree": 0, "too_close_to_tell": 3}, "mean_difference": 0.0, "mean_absolute_difference_as_percent_of_the_mean_size": 0.0, "mean_absolute_difference_in_changes_between_members_as_percent_of_their_mean_size": null}}}, {"quantity": "the change in the gap between the host's band edges, at the undoped lattice, in eV", "methods_and_checks": ["Plane-wave PAW calculations in VASP 6.6.1 (our patched build) of ordered supercells with the undoped lattice, on r²SCAN's structures (with rVV10 in a layered host), with no spin–orbit coupling. Our own script unfolds their bands onto the host's. None of these functionals has the carriers' dynamical screening, which narrows a real doped crystal's gap, and only the hybrid has part of their exchange. The gap's narrowing by carriers missed our check: for Si in β-Ga₂O₃ and Zn in GaAs, HSE06 gave only about 12% of that inferred from measurements, and the meta-GGAs about 5%. For 11 isovalent dopants in tetrahedral hosts and In₂O₃, HSE06's change of gap, with the lattice free, always had the measured sign, and a median error of 0.02 eV, or 18% (15 to 34% in the meta-GGAs). It missed our check on the differences between one host's dopants. The array's shape matters. For 147 dopants in two shapes of cell, scaled to one concentration, r²SCAN's change of gap differed by a median of 0.012 eV (28% of it), and for one in ten by over 0.04 eV, or more than its own size. The edges are the host's own, at Γ and at Γ, and each is the mean of any states that the dopant splits, at one k-point of the cell. Its own states, a split-off one or another valley may lie further into the gap."], "members": [{"member": "1.56% of the As sites (2.8×10²⁰ cm⁻³)", "r²SCAN": 0.014, "TASK": 0.009, "LAK": 0.011}, {"member": "3.12% of the As sites (5.6×10²⁰ cm⁻³)", "HSE06": 0.008, "r²SCAN": 0.033, "TASK": 0.025, "LAK": 0.028}, {"member": "3.7% of the As sites (6.6×10²⁰ cm⁻³)", "HSE06": 0.012, "r²SCAN": 0.038, "TASK": 0.027, "LAK": 0.032}, {"member": "6.25% of the As sites (1.1×10²¹ cm⁻³)", "HSE06": 0.034, "r²SCAN": 0.069, "TASK": 0.055, "LAK": 0.059}], "agreement": {"margin": 0.01, "all methods": {"on_each_member's_sign": {"agree": 2, "disagree": 0, "too_close_to_tell": 2}, "on_each_pair's_order": {"agree": 5, "disagree": 0, "too_close_to_tell": 1}}, "TASK against r²SCAN": {"on_each_member's_sign": {"agree": 3, "disagree": 0, "too_close_to_tell": 1}, "on_each_pair's_order": {"agree": 5, "disagree": 0, "too_close_to_tell": 1}, "mean_difference": -0.0095, "mean_absolute_difference_as_percent_of_the_mean_size": 24.7, "mean_absolute_difference_in_changes_between_members_as_percent_of_their_mean_size": 17.6}, "LAK against r²SCAN": {"on_each_member's_sign": {"agree": 4, "disagree": 0}, "on_each_pair's_order": {"agree": 5, "disagree": 0, "too_close_to_tell": 1}, "mean_difference": -0.006, "mean_absolute_difference_as_percent_of_the_mean_size": 15.6, "mean_absolute_difference_in_changes_between_members_as_percent_of_their_mean_size": 12.9}, "HSE06 against r²SCAN": {"on_each_member's_sign": {"agree": 2, "disagree": 0, "too_close_to_tell": 1}, "on_each_pair's_order": {"agree": 2, "disagree": 0, "too_close_to_tell": 1}, "mean_difference": -0.0287, "mean_absolute_difference_as_percent_of_the_mean_size": 61.4, "mean_absolute_difference_in_changes_between_members_as_percent_of_their_mean_size": 27.8}}}, {"quantity": "the Fermi level's depth into the conduction band, in eV", "methods_and_checks": ["Plane-wave PAW calculations in VASP 6.6.1 (our patched build) of ordered supercells with the undoped lattice, on r²SCAN's structures (with rVV10 in a layered host), with no spin–orbit coupling. Our own script unfolds their bands onto the host's. The rise of the absorption edge, or of the Fermi level over the valence edge, missed our check: for 10 donors in oxides and GaN, HSE06's was always above the measured one, by a median of 0.24 eV, or 82%, and the meta-GGAs' by 0.23 to 0.29 eV. It had the right order in 39 of the 41 pairs of one lab's samples that differ by over 0.05 eV. Between two shapes of cell, for 120 donors and acceptors in r²SCAN, the dopant's effect on the Fermi level differed by a median of 0.006 eV (2% of its depth), and for one in ten by over 0.04 eV (9%). Its effect on the mass differed by under 4% of the mass for nine in ten."], "members": [{"member": "1.56% of the As sites (2.8×10²⁰ cm⁻³)", "r²SCAN": 1.19, "TASK": 1.122, "LAK": 1.062}, {"member": "3.12% of the As sites (5.6×10²⁰ cm⁻³)", "HSE06": 1.358, "r²SCAN": 1.293, "TASK": 1.239, "LAK": 1.163}, {"member": "3.7% of the As sites (6.6×10²⁰ cm⁻³)", "HSE06": 1.379, "r²SCAN": 1.32, "TASK": 1.264, "LAK": 1.19}, {"member": "6.25% of the As sites (1.1×10²¹ cm⁻³)", "HSE06": 1.48, "r²SCAN": 1.413, "TASK": 1.361, "LAK": 1.285}], "agreement": {"margin": 0.03, "all methods": {"on_each_member's_sign": {"agree": 4, "disagree": 0}, "on_each_pair's_order": {"agree": 5, "disagree": 0, "too_close_to_tell": 1}}, "TASK against r²SCAN": {"on_each_member's_sign": {"agree": 4, "disagree": 0}, "on_each_pair's_order": {"agree": 5, "disagree": 0, "too_close_to_tell": 1}, "mean_difference": -0.0575, "mean_absolute_difference_as_percent_of_the_mean_size": 4.4, "mean_absolute_difference_in_changes_between_members_as_percent_of_their_mean_size": 7.2}, "LAK against r²SCAN": {"on_each_member's_sign": {"agree": 4, "disagree": 0}, "on_each_pair's_order": {"agree": 5, "disagree": 0, "too_close_to_tell": 1}, "mean_difference": -0.129, "mean_absolute_difference_as_percent_of_the_mean_size": 9.9, "mean_absolute_difference_in_changes_between_members_as_percent_of_their_mean_size": 1.1}, "HSE06 against r²SCAN": {"on_each_member's_sign": {"agree": 3, "disagree": 0}, "on_each_pair's_order": {"agree": 2, "disagree": 0, "too_close_to_tell": 1}, "mean_difference": 0.0637, "mean_absolute_difference_as_percent_of_the_mean_size": 4.7, "mean_absolute_difference_in_changes_between_members_as_percent_of_their_mean_size": 6.7}}}, {"quantity": "the electrons' optical mass, in free electron masses", "methods_and_checks": ["Plane-wave PAW calculations in VASP 6.6.1 (our patched build) of ordered supercells with the undoped lattice, on r²SCAN's structures (with rVV10 in a layered host), with no spin–orbit coupling. Our own script unfolds their bands onto the host's. The masses missed our check against measured plasma energies: for 10 pairs of host and dopant, HSE06's median error was 32%, and the meta-GGAs' 19 to 34%. In HSE06, Mo in In₂O₃ got no mass, and counts as a miss. P in Ge was within 1%, Sn in In₂O₃ about 10% too light, C in GaAs 45% too heavy, and Nb in SrTiO₃ 65% too light. Two labs' masses for Al in ZnO themselves differ by a factor of 1.8. Between two shapes of cell, for 120 donors and acceptors in r²SCAN, the dopant's effect on the Fermi level differed by a median of 0.006 eV (2% of its depth), and for one in ten by over 0.04 eV (9%). Its effect on the mass differed by under 4% of the mass for nine in ten."], "members": [{"member": "1.56% of the As sites (2.8×10²⁰ cm⁻³)", "r²SCAN": 0.232, "TASK": 0.255, "LAK": 0.241}, {"member": "3.12% of the As sites (5.6×10²⁰ cm⁻³)", "HSE06": 0.229, "r²SCAN": 0.237, "TASK": 0.262, "LAK": 0.251}, {"member": "3.7% of the As sites (6.6×10²⁰ cm⁻³)", "HSE06": 0.231, "r²SCAN": 0.238, "TASK": 0.263, "LAK": 0.253}, {"member": "6.25% of the As sites (1.1×10²¹ cm⁻³)", "HSE06": 0.246, "r²SCAN": 0.254, "TASK": 0.271, "LAK": 0.269}], "agreement": {"margin": 0.02, "all methods": {"on_each_member's_sign": {"agree": 4, "disagree": 0}, "on_each_pair's_order": {"agree": 0, "disagree": 0, "too_close_to_tell": 6}}, "TASK against r²SCAN": {"on_each_member's_sign": {"agree": 4, "disagree": 0}, "on_each_pair's_order": {"agree": 0, "disagree": 0, "too_close_to_tell": 6}, "mean_difference": 0.0225, "mean_absolute_difference_as_percent_of_the_mean_size": 9.4, "mean_absolute_difference_in_changes_between_members_as_percent_of_their_mean_size": null}, "LAK against r²SCAN": {"on_each_member's_sign": {"agree": 4, "disagree": 0}, "on_each_pair's_order": {"agree": 1, "disagree": 0, "too_close_to_tell": 5}, "mean_difference": 0.0133, "mean_absolute_difference_as_percent_of_the_mean_size": 5.5, "mean_absolute_difference_in_changes_between_members_as_percent_of_their_mean_size": null}, "HSE06 against r²SCAN": {"on_each_member's_sign": {"agree": 3, "disagree": 0}, "on_each_pair's_order": {"agree": 0, "disagree": 0, "too_close_to_tell": 3}, "mean_difference": -0.00767, "mean_absolute_difference_as_percent_of_the_mean_size": 3.2, "mean_absolute_difference_in_changes_between_members_as_percent_of_their_mean_size": null}}}, {"quantity": "the electrons' optical mass over that of the undoped host's rigid bands with as many, less one, in %", "methods_and_checks": ["Plane-wave PAW calculations in VASP 6.6.1 (our patched build) of ordered supercells with the undoped lattice, on r²SCAN's structures (with rVV10 in a layered host), with no spin–orbit coupling. Our own script unfolds their bands onto the host's. Between two shapes of cell, for 120 donors and acceptors in r²SCAN, the dopant's effect on the Fermi level differed by a median of 0.006 eV (2% of its depth), and for one in ten by over 0.04 eV (9%). Its effect on the mass differed by under 4% of the mass for nine in ten."], "members": [{"member": "1.56% of the As sites (2.8×10²⁰ cm⁻³)", "r²SCAN": 0.0, "TASK": 0.0, "LAK": 0.0}, {"member": "3.12% of the As sites (5.6×10²⁰ cm⁻³)", "HSE06": 0.0, "r²SCAN": 1.0, "TASK": 0.0, "LAK": 0.0}, {"member": "3.7% of the As sites (6.6×10²⁰ cm⁻³)", "HSE06": 0.0, "r²SCAN": 0.0, "TASK": 0.0, "LAK": 0.0}, {"member": "6.25% of the As sites (1.1×10²¹ cm⁻³)", "HSE06": 0.0, "r²SCAN": 0.0, "TASK": 0.0, "LAK": 0.0}], "agreement": {"margin": 8.0, "all methods": {"on_each_member's_sign": {"agree": 0, "disagree": 0, "too_close_to_tell": 4}, "on_each_pair's_order": {"agree": 0, "disagree": 0, "too_close_to_tell": 6}}, "TASK against r²SCAN": {"on_each_member's_sign": {"agree": 0, "disagree": 0, "too_close_to_tell": 4}, "on_each_pair's_order": {"agree": 0, "disagree": 0, "too_close_to_tell": 6}, "mean_difference": -0.25, "mean_absolute_difference_as_percent_of_the_mean_size": null, "mean_absolute_difference_in_changes_between_members_as_percent_of_their_mean_size": null}, "LAK against r²SCAN": {"on_each_member's_sign": {"agree": 0, "disagree": 0, "too_close_to_tell": 4}, "on_each_pair's_order": {"agree": 0, "disagree": 0, "too_close_to_tell": 6}, "mean_difference": -0.25, "mean_absolute_difference_as_percent_of_the_mean_size": null, "mean_absolute_difference_in_changes_between_members_as_percent_of_their_mean_size": null}, "HSE06 against r²SCAN": {"on_each_member's_sign": {"agree": 0, "disagree": 0, "too_close_to_tell": 3}, "on_each_pair's_order": {"agree": 0, "disagree": 0, "too_close_to_tell": 3}, "mean_difference": -0.333, "mean_absolute_difference_as_percent_of_the_mean_size": null, "mean_absolute_difference_in_changes_between_members_as_percent_of_their_mean_size": null}}}, {"quantity": "the rise of the vertical absorption edge with electrons, at the undoped lattice, in eV", "methods_and_checks": ["Plane-wave PAW calculations in VASP 6.6.1 (our patched build) of ordered supercells with the undoped lattice, on r²SCAN's structures (with rVV10 in a layered host), with no spin–orbit coupling. Our own script unfolds their bands onto the host's. None of these functionals has the carriers' dynamical screening, which narrows a real doped crystal's gap, and only the hybrid has part of their exchange. The rise of the absorption edge, or of the Fermi level over the valence edge, missed our check: for 10 donors in oxides and GaN, HSE06's was always above the measured one, by a median of 0.24 eV, or 82%, and the meta-GGAs' by 0.23 to 0.29 eV. It had the right order in 39 of the 41 pairs of one lab's samples that differ by over 0.05 eV."], "members": [{"member": "1.56% of the As sites (2.8×10²⁰ cm⁻³)", "r²SCAN": 1.267, "TASK": 1.205, "LAK": 1.138}, {"member": "3.12% of the As sites (5.6×10²⁰ cm⁻³)", "HSE06": 1.452, "r²SCAN": 1.405, "TASK": 1.356, "LAK": 1.271}, {"member": "3.7% of the As sites (6.6×10²⁰ cm⁻³)", "HSE06": 1.481, "r²SCAN": 1.441, "TASK": 1.388, "LAK": 1.306}, {"member": "6.25% of the As sites (1.1×10²¹ cm⁻³)", "HSE06": 1.624, "r²SCAN": 1.582, "TASK": 1.533, "LAK": 1.445}], "agreement": {"margin": 0.03, "all methods": {"on_each_member's_sign": {"agree": 4, "disagree": 0}, "on_each_pair's_order": {"agree": 5, "disagree": 0, "too_close_to_tell": 1}}, "TASK against r²SCAN": {"on_each_member's_sign": {"agree": 4, "disagree": 0}, "on_each_pair's_order": {"agree": 6, "disagree": 0}, "mean_difference": -0.0533, "mean_absolute_difference_as_percent_of_the_mean_size": 3.7, "mean_absolute_difference_in_changes_between_members_as_percent_of_their_mean_size": 4.4}, "LAK against r²SCAN": {"on_each_member's_sign": {"agree": 4, "disagree": 0}, "on_each_pair's_order": {"agree": 6, "disagree": 0}, "mean_difference": -0.134, "mean_absolute_difference_as_percent_of_the_mean_size": 9.4, "mean_absolute_difference_in_changes_between_members_as_percent_of_their_mean_size": 2.5}, "HSE06 against r²SCAN": {"on_each_member's_sign": {"agree": 3, "disagree": 0}, "on_each_pair's_order": {"agree": 2, "disagree": 0, "too_close_to_tell": 1}, "mean_difference": 0.043, "mean_absolute_difference_as_percent_of_the_mean_size": 2.9, "mean_absolute_difference_in_changes_between_members_as_percent_of_their_mean_size": 4.0}}}, {"quantity": "the change in the gap once the lattice is free, in eV", "methods_and_checks": ["Plane-wave PAW calculations in VASP 6.6.1 (our patched build) of ordered supercells with the undoped lattice, on r²SCAN's structures (with rVV10 in a layered host), with no spin–orbit coupling. Our own script unfolds their bands onto the host's. None of these functionals has the carriers' dynamical screening, which narrows a real doped crystal's gap, and only the hybrid has part of their exchange. The gap's narrowing by carriers missed our check: for Si in β-Ga₂O₃ and Zn in GaAs, HSE06 gave only about 12% of that inferred from measurements, and the meta-GGAs about 5%. For 11 isovalent dopants in tetrahedral hosts and In₂O₃, HSE06's change of gap, with the lattice free, always had the measured sign, and a median error of 0.02 eV, or 18% (15 to 34% in the meta-GGAs). It missed our check on the differences between one host's dopants. The array's shape matters. For 147 dopants in two shapes of cell, scaled to one concentration, r²SCAN's change of gap differed by a median of 0.012 eV (28% of it), and for one in ten by over 0.04 eV, or more than its own size. The edges are the host's own, at Γ and at Γ, and each is the mean of any states that the dopant splits, at one k-point of the cell. Its own states, a split-off one or another valley may lie further into the gap. To that is added the undoped host's change of gap, in r²SCAN, under the strain that would free the doped cell."], "members": [{"member": "3.12% of the As sites (5.6×10²⁰ cm⁻³)", "HSE06": -0.062, "r²SCAN": -0.037, "TASK": -0.046, "LAK": -0.043}, {"member": "3.7% of the As sites (6.6×10²⁰ cm⁻³)", "HSE06": -0.072, "r²SCAN": -0.047, "TASK": -0.057, "LAK": -0.052}, {"member": "6.25% of the As sites (1.1×10²¹ cm⁻³)", "HSE06": -0.107, "r²SCAN": -0.071, "TASK": -0.086, "LAK": -0.082}], "agreement": {"margin": 0.01, "all methods": {"on_each_member's_sign": {"agree": 3, "disagree": 0}, "on_each_pair's_order": {"agree": 2, "disagree": 0, "too_close_to_tell": 1}}, "r²SCAN against HSE06": {"on_each_member's_sign": {"agree": 3, "disagree": 0}, "on_each_pair's_order": {"agree": 2, "disagree": 0, "too_close_to_tell": 1}, "mean_difference": 0.0287, "mean_absolute_difference_as_percent_of_the_mean_size": 35.7, "mean_absolute_difference_in_changes_between_members_as_percent_of_their_mean_size": 24.4}, "TASK against HSE06": {"on_each_member's_sign": {"agree": 3, "disagree": 0}, "on_each_pair's_order": {"agree": 2, "disagree": 0, "too_close_to_tell": 1}, "mean_difference": 0.0173, "mean_absolute_difference_as_percent_of_the_mean_size": 21.6, "mean_absolute_difference_in_changes_between_members_as_percent_of_their_mean_size": 13.3}, "LAK against HSE06": {"on_each_member's_sign": {"agree": 3, "disagree": 0}, "on_each_pair's_order": {"agree": 2, "disagree": 0, "too_close_to_tell": 1}, "mean_difference": 0.0213, "mean_absolute_difference_as_percent_of_the_mean_size": 26.6, "mean_absolute_difference_in_changes_between_members_as_percent_of_their_mean_size": 13.3}}}, {"quantity": "the lattice's mean linear strain over the dopants' density, in Å³", "methods_and_checks": ["r²SCAN in VASP 6.6.1 (our patched build): the stress of an ordered supercell, relaxed at the undoped lattice, over the host's stiffness. Against measured lattices, for 17 dopants in Si, Ge, diamond, GaAs, GaSb and two oxides, the median error in the strain over the dopants' density was 0.25 Å³, or 9%, with every sign right, which passed our check. In those oxides, Nb's in SrTiO₃ was 1% too large, and Sn's in In₂O₃ 37% too small. It has no layered host. "], "members": [{"member": "3.12% of the As sites (5.6×10²⁰ cm⁻³)", "r²SCAN": 7.74}, {"member": "3.7% of the As sites (6.6×10²⁰ cm⁻³)", "r²SCAN": 7.76}, {"member": "6.25% of the As sites (1.1×10²¹ cm⁻³)", "r²SCAN": 7.67}]}]}